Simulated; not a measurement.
{"formula": "WO3", "space_group": "P6/mmm", "property": "relaxed structure and formation energy", "method": {"name": "r²SCAN", "program": "our DFT code", "known_error": "On oxides and halides in our tests, it missed measured formation enthalpies by 0.07 eV per atom and volumes by 1% on average. Its competing phases and elements may have used one too. Put on one zero, their energies agreed within 0.13 meV per atom in nine of ten, but about one magnetic run in fifty ended in another state."}, "notes": ["A learned potential took the relaxation's first steps, and DFT finished it. No distortion of lower symmetry was looked for, except any that an order of spins or orbitals brings, so the crystal may be unstable against one.", "The values with spin–orbit coupling rest on a further run, with no atom moved. All the others leave it out. In our tests on six compounds, our DFT code and VASP differed by 0.01 eV per atom on average in the coupling's effect on the formation energy.", "The hull is built from a list of measured and predicted phases of these elements, in the same method. Most of those were relaxed by a learned potential and then loosely by DFT, which in a few left the potential's cell as it was.", "In our tests the cohesive energies of 22 transition metals missed by 0.4 eV per atom on average, and a compound carries its elements' errors in proportion.", "A label such as O1 counts that element's sites, in the structure's order.", "The formation energy is relative to bcc W and O₂ molecules."], "values": {"formation_energy_eV_per_atom": -2.266, "energy_above_hull_meV_per_atom": 48, "cohesive_energy_eV_per_atom": 6.39, "band_gap_eV": 0.97, "gap_is_direct": false, "least_direct_gap_eV": 1.75, "density_g_per_cm3": 6.45, "volume_Å3_per_atom": 14.93, "magnetic_order": "none", "formation_energy_with_spin_orbit_eV_per_atom": -2.251, "band_gap_with_spin_orbit_eV": 0.9, "least_direct_gap_with_spin_orbit_eV": 1.72, "dimensions_of_bonding": 3, "is_polar": false, "nearest_neighbours_Å": {"W–O": 1.9}, "neighbours": {"W": "6 O at 1.90 Å [WO₆ octahedron]", "O1": "2 W at 1.90 Å (180° apart)", "O2": "2 W at 1.90 Å (152° apart)"}, "shortest_distances_of_other_pairs_Å": {"W–W": 3.69}, "lowest_mixture_of_other_formulas": [{"formula": "W25O73", "space_group": "P2/c", "share_of_atoms": 0.98, "formation_energy_eV_per_atom": -2.31, "structure_is_from": "the Materials Project"}, {"formula": "O2", "space_group": "C2/m", "share_of_atoms": 0.02, "formation_energy_eV_per_atom": -0.028, "structure_is_from": "the Materials Project"}], "energy_above_that_mixture_meV_per_atom": -1}, "measured": ["Measured on WO3 (hexagonal, P6/mmm): band gap 2.74 eV (nanostructure, UV-vis diffuse reflectance).", "Measured on WO3 (P6/mmm): band gap 2.81 eV (nanostructure, UV-vis diffuse reflectance).", "Measured on WO3 (P21/c): cohesive energy 2439.8 kJ/mol (standard enthalpy of atomisation at 298 K).", "Measured on WO3 (P21/c): cohesive energy 2439.8 kJ/mol (enthalpy of atomisation at 298.15 K).", "Measured on WO3 (P21/c): density 7.16 g/cm³.", "Measured on WO3 (monoclinic, P21/c): density 7.2 g/cm³.", "Measured on WO3 (P21/c): density 7.16 g/cm³ (specific gravity).", "Measured on WO3 (yellow, P21/c): formation enthalpy -200.8 kcal/mol (298 K).", "Measured on WO3 (P21/c): formation enthalpy -842.9 kJ/mol.", "Measured on WO3 (P21/c): formation enthalpy -201.45 kcal/mol (298 K, yellow form).", "Measured on WO3 (hexagonal, P6/mmm): optical gap 3.17 eV (nanostructure, hydrothermal nanosheet film grown with 20% ethanol, UV-Vis Tauc plot).", "Measured on WO3 (P21/c): smallest direct gap 3.5 eV (direct optical gap, photoelectrochemical).", "Measured: volume 14.99 Å³/atom (diffraction)."], "structure": {"cell": {"a": 7.381, "c": 3.797}, "sites": [["W", "3f", 0.5, 0, 0], ["O", "3g", 0.5, 0, 0.5], ["O", "6l", 0.2142, 0.4284, 0]], "relaxed_in": "r²SCAN", "before_relaxation": {"source": "a calculated one from the Materials Project", "space_group": "P6/mmm", "cell": {"a": 7.403, "c": 3.806}, "sites": [["W", "3f", 0.5, 0, 0], ["O", "3g", 0.5, 0, 0.5], ["O", "6l", 0.2142, 0.4284, 0]]}}, "notes_on_the_results": {"notes": ["Through its 6 O, W shares corners with 6 W (W–O–W 152 to 180°).", "The crystal lies 48 meV per atom above another structure of this formula, a measured one (COD 2106293) in space group P-1. That structure has a formation energy of −2.313 eV per atom and 13.4 Å³ per atom, and is listed with 32 atoms in its primitive cell. On its own mesh of k-points, that structure's gap is 2.1 eV in r²SCAN.", "No moments survive from a start with parallel spins.", "The band gap is indirect, from A to Γ. The least direct gap lies at M.", "At its size, the gap in r²SCAN is typically 20 to 40% too narrow, by our tests, and can be under half the real one."]}, "run_times": {"relaxation_and_ground_state": ["Our DFT code, r²SCAN single point, 4 runs (12 atoms): from 7 s (112 k-points) to 10 s (360 k-points) on 4 vCPUs (AMD EPYC), summing to 33 s.", "Our DFT code, r²SCAN relaxation (12 atoms, 128 k-points, 4 steps): 11 s on 4 vCPUs (AMD EPYC).", "Our DFT code, r²SCAN single point with band energies, 2 runs (12 atoms, 200 k-points): 8 s (bands at 11 k-points) and 14 s (bands at 88 k-points) on 4 vCPUs (AMD EPYC).", "Our DFT code, r²SCAN+SOC single point with band energies (12 atoms, 112 k-points, bands at 9 k-points): 6 s on 16 vCPUs (AMD EPYC).", "Together these used 6.0 vCPU-minutes."]}}